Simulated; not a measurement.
{"formula": "Rb2PaTaO6", "space_group": "P4mm", "property": "band gap", "method": {"name": "HSE06, without phonons or spin–orbit coupling, but for the values that name the coupling", "program": "dft", "known_error": "In our three tests on gaps that end in an empty f level, HSE06 without spin–orbit coupling lay 0 to 1.1 eV above the measured optical gap."}, "notes": ["The change that spin–orbit coupling makes to the gap is from HSE06 made self-consistent with it.", "The remaining notes are on the crystal's structure and ground state.", "Few compounds of Pa have been made, so a missing competing phase is likelier than usual."], "structure": {"cell": {"a": 5.912, "c": 4.361}, "sites": [["Rb", "2c", 0.5, 0, 0], ["Pa", "1a", 0, 0, 0.487], ["Ta", "1b", 0.5, 0.5, 0.54], ["O", "1a", 0, 0, 0.9857], ["O", "1b", 0.5, 0.5, 0.9584], ["O", "4d", 0.2626, 0.2626, 0.4818]], "relaxed_in": "r²SCAN", "starting_structure": "a calculated one from the Alexandria database"}, "values": {"band_gap_eV": 4.83, "gap_type": "indirect, but nearly direct", "valence_top_at": "Z", "conduction_bottom_at": "R", "least_direct_gap_eV": 4.86, "least_direct_gap_at": "Γ", "band_gap_with_spin_orbit_eV": 4.75, "gap_type_with_spin_orbit": "indirect", "least_direct_gap_with_spin_orbit_eV": 4.82}, "ground_state": {"method": "r²SCAN", "program": "dft", "energy_above_hull_meV_per_atom": 12, "band_gap_eV": 3.38, "band_gap_with_spin_orbit_eV": 3.23, "magnetic_order": "none"}, "run_times": {"this_property": ["HSE06 single point with band energies, 2 runs (10 atoms): 28 s (36 k-points, bands at 3 k-points) and 63 s (54 k-points, bands at 4 k-points) on 16 vCPUs (Intel Xeon).", "HSE06+SOC single point with band energies (10 atoms, 36 k-points, bands at 3 k-points): 2.4 min on 16 vCPUs (Intel Xeon).", "Together these used 63 vCPU-minutes."]}}